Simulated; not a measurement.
{"material": "amorphous SiO₂/largely crystalline HfO₂ with an oxide layer of P, at 10.9×10¹⁴ cations/cm²", "family": "thinner and thicker dipole layers between amorphous silica and largely crystalline hafnia", "design": {"dopant": "P", "codopant": null, "share": 50, "cations": 12}, "added_cations_1e14_per_cm2": {"P": 10.88}, "method": "Learned potentials made this structure. NEP89 quenched the two films, and PET-MAD relaxed them, and then, with every mass set to 25 u, melted the middle of the stack at 5000 K, held it at 3200 K for 4.5 ps, cooled it to 1400 K in 9 ps and then to 100 K, and relaxed it. r²SCAN at 500 eV (PAW, Γ point, dipole correction) then relaxed it for up to 12 steps, towards 0.12 eV/Å. Atoms tagged 0 stayed where the potentials put them, and those tagged 2 moved as one body. The undoped stacks' and crystalline oxides' values were calculated beforehand in the DFT code, with the same PAW files. A threshold shift is the vacuum step of a blank, which is the same stack with a layer of HfO₂, less this stack's. In trials with P alone, at eight cations a cell, no chain of bonds joined the silica to the hafnia in 3 of 16 cells. The shift of such a cell is that of two separate faces with the oxide between them, and not of a bonded gate stack. The blank's layer has as many cations as this one. What HSE06 adds to the blank is taken from a blank with eight. No cell was tested for whether bonds still join the silica to the hafnia.", "check_against_measurements": "At this dose the method failed its check. With La, Al and Y, mean shifts from the blank were 0.37 V off, where predicting no shift gives 0.29, though the three came out in the measured order. From the stack with no layer, which wasn't the check's zero, they were 0.20 V off. The measured values were interpolated or scaled from other doses, and the other elements and quantities are unchecked at this one. No measured shift was compared for P.", "limits": "There is no silicon channel, gate metal or fixed charge, and the layer was put at the interface by hand. The potentials have no explicit long-range electrostatics. PET-MAD's energies favour large dipoles more than r²SCAN's do, so it probably exaggerates differences between layers. The slab's free faces can set its gap. The melt's height is fixed by an assumed volume for each oxide, which the added thickness mostly repeats.", "note": "This is one small glass. Its step scatters from glass to glass by 0.6 to 1.2 V, depending on the layer, so only the mean of many is a prediction. A state's shares are as the DFT code divides it among the atoms, and another division would give other shares.", "zero_of_the_shifts": "The blank only adds HfO₂ to HfO₂, which should shift nothing, yet its vacuum step lies 0.41 ± 0.05 V from that of the stack with no layer, for an unknown cause. So the zero of these shifts is unsure by about that much, and those from the blank were mostly more negative than the measured ones.", "threshold_shift_of_all_cells_V": {"mean": -1.039, "standard_error": 0.156, "cells": 119, "mean_from_the_stack_with_no_layer": -0.634}, "r2SCAN": {"vacuum_step_hafnia_less_silica_eV": -0.834, "slab_gap_eV": 3.942, "highest_filled_state_shares": {"O": 0.92, "Si": 0.0, "Hf": 0.08, "P": 0.0}, "lowest_empty_state_shares": {"O": 0.4, "Si": 0.0, "Hf": 0.59, "P": 0.0}, "threshold_shift_V": -1.049, "largest_force_left_eV_per_angstrom": 0.254, "dopants": {"P": {"effective_coordination_number": 3.87, "oxygen_bond_angstrom": 1.533, "share_of_its_oxygens_on_Si": 0.12, "share_of_its_oxygens_on_Hf": 0.57}}, "Si_O_Si_bridges": 45, "oxygens_on_one_Si": 6, "O_O_bonds": 0}, "structure_from_the_learned_potentials": {"cell_angstrom": [10.5, 10.5, 32.0], "elements": "O O O Si O O O Si Si Si O O O O Si O O O O O O O O O O Si Si O O O Si Si O Si O O Si O O O Si Si Si O Si O O Si O O O O O O O O Si O Si O O Si Si O Si O Si Si O Si O O O Hf O O Hf O O Hf O O O Hf O O Hf Hf Hf O O Hf Hf O O O Hf Hf O O O O O O O Hf O Hf Hf Hf O O O O O O O Hf O O Hf O O Hf O Hf O O O Hf Hf O Hf O O O O O O O O Hf Hf O O O O P O O O O P P O P P O P P P P O O O O P O O O O O O O O O O O O P O O O O P O", "tags": "100111011010110110000010100110101110001000001010011100100010110000110111221221111112122221112211212222122111121212221111221121111111212112222121111111111111111111111111111111111111111111", "positions_angstrom": [[8.518, 9.813, 12.41], [8.244, 7.063, 5.003], [1.873, 1.411, 6.822], [2.611, 3.985, 11.912], [4.353, 6.415, 12.143], [2.658, 6.391, 9.961], [1.326, 9.439, 7.091], [8.167, 5.796, 10.916], [9.718, 2.695, 9.381], [7.905, 9.722, 8.298], [7.291, 1.805, 12.144], [9.821, 8.393, 6.281], [7.791, 7.274, 11.395], [1.812, 2.727, 12.48], [4.308, 3.884, 6.211], [1.767, 0.352, 11.665], [5.741, 3.077, 10.07], [9.495, 9.501, 8.628], [7.973, 9.884, 5.088], [5.726, 4.216, 5.488], [7.394, 2.097, 5.355], [3.8, 10.243, 7.316], [9.968, 1.434, 12.636], [7.485, 3.846, 7.404], [7.633, 5.861, 9.364], [7.238, 3.66, 5.792], [0.405, 1.994, 6.571], [0.397, 2.296, 10.387], [7.542, 4.385, 11.471], [1.698, 5.361, 7.558], [5.637, 9.31, 10.6], [2.68, 9.256, 7.939], [3.253, 3.817, 10.414], [2.84, 9.929, 10.919], [8.253, 2.236, 9.892], [7.784, 0.582, 7.417], [1.443, 4.853, 6.027], [3.001, 4.612, 5.517], [3.834, 4.227, 12.973], [8.394, 4.509, 5.013], [8.338, 4.94, 8.262], [3.43, 1.327, 7.212], [1.965, 6.646, 8.497], [0.536, 7.417, 8.554], [7.614, 8.44, 12.528], [4.382, 4.26, 7.815], [9.54, 4.273, 9.143], [0.031, 8.687, 7.684], [7.431, 8.528, 7.26], [2.282, 9.747, 9.415], [4.413, 10.401, 10.78], [6.161, 9.054, 12.116], [0.649, 3.451, 5.935], [0.347, 5.81, 5.224], [6.856, 9.73, 9.568], [4.195, 2.248, 6.124], [9.213, 5.822, 5.539], [9.158, 5.789, 7.166], [7.145, 2.885, 10.912], [9.852, 1.128, 5.691], [4.887, 7.933, 10.098], [0.829, 1.648, 11.805], [8.248, 0.815, 5.864], [3.086, 7.684, 7.878], [8.273, 8.459, 5.844], [10.147, 2.132, 7.967], [3.65, 7.266, 10.935], [4.328, 3.322, 9.248], [3.798, 1.894, 8.684], [8.46, 0.875, 12.837], [2.806, 8.464, 11.613], [7.881, 7.67, 13.892], [9.197, 1.059, 24.721], [5.274, 9.895, 25.422], [8.43, 9.594, 23.331], [4.0, 2.753, 26.62], [5.473, 6.216, 25.109], [4.887, 1.601, 21.267], [9.615, 7.895, 24.437], [3.259, 4.89, 22.561], [10.5, 2.566, 23.055], [7.354, 4.563, 21.197], [7.18, 7.509, 21.198], [2.893, 7.778, 26.366], [4.446, 7.542, 20.766], [1.105, 4.429, 24.927], [5.367, 2.683, 25.079], [7.827, 1.016, 26.258], [0.436, 6.425, 24.909], [2.512, 5.799, 20.82], [9.787, 5.945, 22.904], [2.958, 7.295, 19.324], [2.653, 4.432, 26.229], [3.454, 9.733, 26.815], [8.886, 3.88, 24.424], [7.237, 6.942, 24.045], [0.035, 2.627, 25.186], [2.912, 1.979, 20.836], [6.072, 8.164, 25.911], [6.922, 6.003, 26.607], [3.859, 4.336, 24.584], [6.388, 4.401, 24.702], [4.951, 6.225, 22.927], [8.787, 9.537, 26.22], [1.199, 8.374, 25.457], [5.951, 5.956, 21.012], [4.744, 4.248, 21.16], [0.702, 6.479, 21.432], [9.088, 3.637, 22.4], [8.048, 7.638, 25.781], [1.734, 8.366, 20.888], [9.196, 2.686, 26.739], [2.942, 9.652, 22.622], [1.522, 2.762, 26.792], [1.624, 6.187, 26.67], [1.177, 0.77, 25.251], [6.644, 1.392, 19.03], [7.133, 0.236, 22.44], [1.407, 2.97, 19.698], [5.741, 3.921, 18.641], [10.284, 9.866, 24.658], [3.927, 7.806, 24.708], [7.791, 9.996, 20.78], [4.291, 8.199, 22.658], [6.211, 0.073, 26.997], [6.229, 2.878, 20.518], [5.651, 9.473, 23.205], [0.484, 9.564, 22.716], [9.708, 7.831, 20.989], [8.554, 7.64, 22.684], [9.233, 6.598, 14.901], [1.668, 0.407, 20.94], [7.959, 4.329, 26.105], [3.146, 6.202, 14.455], [6.49, 0.954, 24.693], [1.867, 6.418, 23.179], [10.457, 4.627, 20.938], [6.721, 2.768, 26.588], [9.352, 6.062, 26.117], [3.877, 0.956, 24.744], [4.078, 6.044, 26.628], [8.299, 8.443, 19.619], [2.752, 1.152, 26.39], [2.566, 3.114, 22.356], [0.887, 6.557, 19.03], [7.483, 2.199, 22.114], [5.596, 5.548, 16.639], [1.662, 9.642, 21.78], [3.917, 5.723, 18.441], [7.135, 0.807, 16.609], [0.787, 9.103, 16.181], [6.054, 3.392, 15.327], [6.296, 4.824, 15.361], [8.463, 1.339, 15.907], [6.216, 6.328, 18.977], [2.382, 8.999, 16.342], [3.662, 0.096, 18.288], [10.234, 4.403, 18.459], [10.216, 5.99, 18.173], [4.136, 5.677, 13.532], [0.12, 5.73, 12.626], [9.876, 9.311, 16.819], [5.033, 0.142, 17.487], [2.599, 10.408, 17.163], [9.577, 0.308, 16.43], [9.788, 5.719, 11.293], [5.373, 5.32, 18.173], [0.117, 7.111, 13.286], [2.614, 7.905, 17.369], [7.711, 5.39, 15.399], [9.838, 9.214, 18.327], [8.986, 8.357, 16.09], [5.614, 5.608, 14.117], [3.054, 9.046, 15.065], [3.472, 1.455, 18.881], [8.865, 2.69, 16.22], [8.159, 0.921, 14.454], [3.65, 9.417, 19.221], [9.372, 2.67, 20.159], [6.524, 0.344, 17.97], [8.919, 6.588, 18.687], [9.922, 4.893, 13.696], [10.363, 6.116, 16.673], [7.048, 9.466, 18.283], [0.018, 3.558, 19.782], [1.524, 5.241, 12.124]]}, "structure_after_r2SCAN": {"cell_angstrom": [10.5, 10.5, 32.0], "elements": "O O O Si O O O Si Si Si O O O O Si O O O O O O O O O O Si Si O O O Si Si O Si O O Si O O O Si Si Si O Si O O Si O O O O O O O O Si O Si O O Si Si O Si O Si Si O Si O O O Hf O O Hf O O Hf O O O Hf O O Hf Hf Hf O O Hf Hf O O O Hf Hf O O O O O O O Hf O Hf Hf Hf O O O O O O O Hf O O Hf O O Hf O Hf O O O Hf Hf O Hf O O O O O O O O Hf Hf O O O O P O O O O P P O P P O P P P P O O O O P O O O O O O O O O O O O P O O O O P O", "tags": "100111011010110110000010100110101110001000001010011100100010110000110111221221111112122221112211212222122111121212221111221121111111212112222121111111111111111111111111111111111111111111", "positions_angstrom": [[8.512, 9.798, 12.212], [8.244, 7.063, 5.003], [1.873, 1.411, 6.822], [2.601, 3.993, 11.884], [4.429, 6.387, 11.994], [2.666, 6.392, 9.945], [1.326, 9.439, 7.091], [8.153, 5.787, 10.885], [9.726, 2.704, 9.372], [7.905, 9.722, 8.298], [7.264, 1.77, 12.085], [9.821, 8.393, 6.281], [7.727, 7.24, 11.382], [1.809, 2.739, 12.473], [4.308, 3.884, 6.211], [1.765, 0.356, 11.657], [5.742, 3.088, 10.05], [9.495, 9.501, 8.628], [7.973, 9.884, 5.088], [5.726, 4.216, 5.488], [7.394, 2.097, 5.355], [3.8, 10.243, 7.316], [9.953, 1.414, 12.57], [7.485, 3.846, 7.404], [7.603, 5.853, 9.342], [7.238, 3.66, 5.792], [0.405, 1.994, 6.571], [0.416, 2.321, 10.372], [7.572, 4.363, 11.443], [1.698, 5.361, 7.558], [5.618, 9.35, 10.561], [2.68, 9.256, 7.939], [3.242, 3.815, 10.388], [2.842, 9.938, 10.913], [8.26, 2.238, 9.867], [7.784, 0.582, 7.417], [1.443, 4.853, 6.027], [3.001, 4.612, 5.517], [3.834, 4.254, 12.926], [8.394, 4.509, 5.013], [8.338, 4.94, 8.262], [3.43, 1.327, 7.212], [1.965, 6.646, 8.497], [0.536, 7.417, 8.554], [7.582, 8.461, 12.45], [4.382, 4.26, 7.815], [9.543, 4.281, 9.135], [0.031, 8.687, 7.684], [7.431, 8.528, 7.26], [2.274, 9.746, 9.413], [4.4, 10.439, 10.75], [6.122, 9.068, 12.074], [0.649, 3.451, 5.935], [0.347, 5.81, 5.224], [6.856, 9.759, 9.557], [4.195, 2.248, 6.124], [9.213, 5.822, 5.539], [9.158, 5.789, 7.166], [7.144, 2.876, 10.881], [9.852, 1.128, 5.691], [4.882, 7.985, 10.014], [0.834, 1.658, 11.785], [8.248, 0.815, 5.864], [3.086, 7.684, 7.878], [8.273, 8.459, 5.844], [10.147, 2.132, 7.967], [3.677, 7.288, 10.868], [4.326, 3.323, 9.238], [3.798, 1.894, 8.684], [8.451, 0.83, 12.722], [2.846, 8.466, 11.593], [7.867, 7.77, 13.844], [9.239, 1.332, 24.337], [5.316, 10.169, 25.038], [8.337, 9.868, 23.068], [4.042, 3.026, 26.236], [5.515, 6.489, 24.725], [5.099, 1.7, 21.129], [9.67, 8.177, 24.04], [3.331, 5.081, 22.22], [10.615, 2.806, 22.696], [7.442, 4.691, 20.829], [7.486, 7.469, 20.665], [2.935, 8.052, 25.982], [4.637, 7.729, 20.382], [1.147, 4.702, 24.542], [5.409, 2.956, 24.695], [7.869, 1.289, 25.874], [0.478, 6.698, 24.525], [2.654, 6.062, 20.522], [9.864, 6.266, 22.513], [3.141, 7.47, 18.982], [2.695, 4.705, 25.845], [3.496, 10.007, 26.43], [8.928, 4.142, 24.024], [7.301, 7.207, 23.632], [0.077, 2.9, 24.802], [3.111, 2.124, 20.594], [6.115, 8.438, 25.527], [6.964, 6.277, 26.223], [3.902, 4.609, 24.2], [6.43, 4.675, 24.318], [4.97, 6.471, 22.553], [8.829, 9.81, 25.836], [1.241, 8.647, 25.072], [6.052, 6.16, 20.722], [4.83, 4.396, 20.868], [0.805, 6.748, 21.117], [9.187, 3.826, 22.025], [8.09, 7.911, 25.397], [2.048, 8.601, 20.769], [9.238, 2.959, 26.355], [2.997, 10.139, 22.361], [1.564, 3.035, 26.408], [1.666, 6.46, 26.286], [1.219, 1.043, 24.867], [6.839, 1.497, 18.942], [7.025, 0.444, 22.056], [1.7, 3.221, 19.432], [5.646, 3.875, 18.34], [10.327, 10.139, 24.274], [3.969, 8.079, 24.324], [7.792, 9.956, 20.548], [4.109, 8.409, 22.245], [6.253, 0.346, 26.613], [6.331, 3.068, 20.249], [5.57, 9.608, 22.772], [0.512, 9.912, 22.328], [9.941, 8.198, 20.665], [8.591, 8.004, 22.292], [9.294, 6.726, 14.757], [1.743, 0.627, 20.49], [8.001, 4.603, 25.721], [3.313, 6.308, 14.349], [6.532, 1.228, 24.309], [1.985, 6.696, 22.857], [10.654, 4.842, 20.64], [6.763, 3.042, 26.204], [9.394, 6.335, 25.733], [3.919, 1.23, 24.36], [4.12, 6.317, 26.244], [8.564, 8.624, 19.264], [2.795, 1.425, 26.006], [2.712, 3.253, 22.08], [1.044, 6.808, 18.759], [7.658, 2.341, 21.737], [5.531, 5.43, 16.334], [1.755, 9.982, 21.485], [3.909, 5.803, 18.112], [7.435, 1.424, 16.559], [1.052, 9.503, 15.822], [6.348, 3.402, 14.992], [6.433, 4.842, 15.138], [8.687, 1.519, 15.591], [6.237, 6.262, 18.638], [2.624, 9.245, 16.016], [3.956, 0.293, 17.99], [10.518, 4.6, 18.166], [10.414, 6.173, 17.902], [4.234, 5.707, 13.406], [0.123, 5.795, 12.51], [10.16, 9.535, 16.528], [5.357, 0.348, 17.223], [2.945, 10.644, 16.817], [9.724, 0.524, 16.288], [9.793, 5.778, 11.182], [5.336, 5.287, 17.881], [0.167, 7.19, 13.129], [2.738, 8.143, 17.054], [7.775, 5.534, 15.341], [10.203, 9.324, 18.022], [9.289, 8.584, 15.773], [5.745, 5.6, 13.884], [3.316, 9.219, 14.748], [3.765, 1.624, 18.64], [9.263, 2.83, 15.461], [8.162, 0.763, 14.342], [3.902, 9.588, 18.883], [9.658, 2.84, 19.811], [6.824, 0.618, 17.737], [9.088, 6.721, 18.403], [9.892, 4.989, 13.572], [10.56, 6.31, 16.405], [7.482, 9.771, 17.859], [0.291, 3.761, 19.505], [1.516, 5.25, 12.05]]}, "run_times": ["melt and quench of 2 cells with the learned potential PET-MAD, 64 runs (186 atoms): 3,452 to 8,199 s each on 4 vCPUs (AMD EPYC, Intel Xeon).", "r²SCAN relaxation, 126 runs (186 atoms): 158 to 898 s each on 16 vCPUs (AMD EPYC, Intel Xeon).", "HSE06 single point, 4 runs (186 atoms): 742 to 1,096 s each on 16 vCPUs (AMD EPYC)."]}